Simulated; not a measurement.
{"formula": "TiNi3Al2", "space_group": "P4/mmm", "property": "magnetic ground state among collinear orders", "method": {"name": "r²SCAN", "program": "dft", "known_error": "On metals with no moment on V to Ni or in an f shell in our tests, it told rightly whether a magnet has a net moment or is an antiferromagnet in 4 of 7, gave moments to 7 of 18 that have no magnetic order, and made weak magnets' moments several times too large. Its competing phases and elements may have used any of our builds. Put on one zero, their energies agreed within 0.13 meV per atom in nine of ten, but about one magnetic run in fifty ended in another state."}, "notes": ["The moments are spins alone, and a site's is that within a sphere whose radius is about 0.4 of its atom's shortest bond.", "A label such as Ni2 counts that element's sites, in the structure's order.", "Plain r²SCAN's moments in the antiferromagnetic metals that we tested were about right where the measured ones are large, but 1 to 2 μB too high where those are about 2 μB or less. Plain r²SCAN also gives moments, small or large, to many metals that have no magnetic order."], "caution": "Some of these results are doubtful; see the notes after them.", "structure": {"cell": {"a": 2.83, "c": 9.182}, "sites": [["Ti", "1a", 0, 0, 0], ["Ni", "1d", 0.5, 0.5, 0.5], ["Ni", "2h", 0.5, 0.5, 0.1872], ["Al", "2g", 0, 0, 0.3409]], "relaxed_in": "r²SCAN", "starting_structure": "a calculated one from the Alexandria database"}, "values": {"magnetic_order": "antiferromagnetic", "kind_of_order_is_decided_in_this_method": false, "net_moment_μB_per_formula_unit": 0.0, "site_moments_μB": {"Ti": [0.48, -0.48], "Ni2": [0.14, -0.14]}, "list_of_orders": [{"order": "parallel spins", "energy_meV_per_magnetic_atom": 0}, {"order": "the ground state's order (spins opposed in none of the Ti–Ti pairs at 2.83 Å and all at 9.21 Å)", "energy_meV_per_magnetic_atom": 6.4}, {"order": "spins opposed in half of the Ti–Ti pairs at 2.83 Å and none at 9.21 Å (0.3 μB on Ti)", "energy_meV_per_magnetic_atom": 23}, {"order": "spins opposed in 1/4 of the Ti–Ti pairs at 2.83 Å and all at 9.21 Å (0.4 μB on Ti)", "energy_meV_per_magnetic_atom": 24}]}, "ground_state": {"method": "r²SCAN", "program": "dft", "energy_above_hull_meV_per_atom": 71}, "notes_on_the_results": {"notes": ["By their coarse meshes of k-points, the list's energies can be several meV off.", "Another structure of this formula, one from Alexandria in space group P-3m1, lies 59 meV per atom below the crystal.", "The magnetic order is undecided, since the lowest states are too close to rank with confidence. One of them has a net moment of 0.9 μB per formula unit, and the values are for another. Spins are parallel out to 8.95 Å, and opposed in all of the Ti–Ti pairs at 9.18 Å and in all at 9.61 Å. The spins form alternating (001) layers, 9.2 Å apart.", "This is the lowest state found from ten collinear starts. The list's distances and energies, per Ti, are from rougher runs with fewer k-points, on the structure relaxed from parallel spins. With the two compared states relaxed and with the full k-points, this state lies 0.6 meV per Ti below parallel spins. The list leaves out further states, from +25 up."]}}